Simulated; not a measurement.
{"formula": "MoTe2", "space_group": "P2_1/m", "property": "electric field gradients and quadrupole couplings", "method": {"name": "r²SCAN+rVV10", "program": "dft", "known_error": "In our tests on 74 crystals, 83 quadrupole couplings of various elements lay typically 10% from the measured ones, and within 25% four times in five, though small ones can be far off."}, "notes": ["The gradients are for atoms at rest. Vzz is the tensor's principal value of largest size. A coupling is the size of eQVzz/h, for the isotope's tabulated quadrupole moment Q (Stone, IAEA, INDC(NDS)-0833, 2021). A site's number counts its element's sites in the structure's order.", "Spin–orbit coupling is left out, which can move the gradients at and beside Te. In our tests it moved some heavy elements' by next to nothing, and Bi's in Bi₂Se₃ by over half."], "caution": "Some of these results are doubtful; see the notes after them.", "values": {"sites": {"Mo1": {"Vzz_1e21_V_per_m2": -8.21, "asymmetry": 0.68, "Vzz_axis": "towards a neighbouring Te", "isotope": "95Mo", "quadrupole_coupling_size_MHz": 4.36, "highest_NQR_line_MHz": 1.22}, "Mo2": {"Vzz_1e21_V_per_m2": -8.18, "asymmetry": 0.7, "Vzz_axis": "towards a neighbouring Te", "isotope": "95Mo", "quadrupole_coupling_size_MHz": 4.35, "highest_NQR_line_MHz": 1.21}, "Te1": {"Vzz_1e21_V_per_m2": 23.7, "asymmetry": 0.77}, "Te2": {"Vzz_1e21_V_per_m2": -17.8, "asymmetry": 0.64}, "Te3": {"Vzz_1e21_V_per_m2": 23.6, "asymmetry": 0.79}, "Te4": {"Vzz_1e21_V_per_m2": -17.5, "asymmetry": 0.68}}}, "structure": {"cell": {"a": 6.322, "b": 3.494, "c": 14.17, "beta": 92.65}, "sites": [["Mo", "2e", 0.1791, 0.25, 0.4929], ["Mo", "2e", 0.6807, 0.25, 0.0074], ["Te", "2e", 0.0838, 0.25, 0.1022], ["Te", "2e", 0.4078, 0.25, 0.8548], ["Te", "2e", 0.5615, 0.25, 0.3977], ["Te", "2e", 0.9356, 0.25, 0.6451]], "relaxed_in": "r²SCAN+rVV10", "starting_structure": "a calculated one from the Materials Project"}, "ground_state": {"method": "r²SCAN+rVV10", "program": "dft", "energy_above_hull_meV_per_atom": 15, "magnetic_order": "none"}, "notes_on_the_results": {"notes": ["By Löwdin's projections, Mo1's d orbitals hold 5.39 electrons, and dxy + dx²−y² − (dxz + dyz)/2 − dz² is −0.28, with z along the axis of Vzz; Mo2's d orbitals hold 5.39 electrons, and dxy + dx²−y² − (dxz + dyz)/2 − dz² is −0.28, with z along the axis of Vzz. These counts move charge from anions to cations, so they compare only between sites with like neighbours, and to about 0.03 electron. A positive imbalance makes Vzz more positive, but uneven p orbitals, which aren't counted, often outweigh it.", "At Te1, Te2, Te3 and Te4, a coarser mesh of k-points may change the gradient by up to a quarter, or by 0.04 × 10²¹ V/m² where it is small.", "The remaining notes are on the crystal's structure and ground state.", "The crystal lies 15 meV per atom above another structure of this formula, a measured one (COD 9009147) in space group P6_3/mmc."]}, "run_times": {"this_property": ["r²SCAN+rVV10 single point with electric field gradients, 2 runs (12 atoms): 10 s (288 k-points) and 18 s (576 k-points) on 16 vCPUs (AMD EPYC).", "r²SCAN+rVV10 single point (12 atoms, 288 k-points): 14 s on 16 vCPUs (AMD EPYC).", "Together these used 11 vCPU-minutes."]}}